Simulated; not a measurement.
{"formula": "Re6IrPd", "space_group": "P-6m2", "property": "Mössbauer parameters", "of": {"nucleus": "193Ir"}, "method": {"name": "r²SCAN", "program": "dft", "known_error": "These runs use's own PAW data, which differ from the ground state's."}, "notes": ["Spin–orbit coupling is left out, which can move the gradients at and beside Re and Ir. In our tests it moved some heavy elements' by next to nothing, and Bi's in Bi₂Se₃ by over half."], "values": {"sites": {"Ir": {"isomer_shift_mm_per_s": 0.72, "quadrupole_splitting_mm_per_s": -0.96, "Vzz_1e21_V_per_m2": -6.19, "asymmetry": 0, "Vzz_axis": "along c"}}}, "structure": {"cell": {"a": 5.534, "c": 4.385}, "sites": [["Re", "3j", 0.5061, 0.4939, 0], ["Re", "3k", 0.8263, 0.1737, 0.5], ["Ir", "1a", 0, 0, 0], ["Pd", "1d", "1/3", "2/3", 0.5]], "relaxed_in": "r²SCAN", "starting_structure": "a calculated one from the Open Quantum Materials Database"}, "ground_state": {"method": "r²SCAN", "program": "dft", "energy_above_hull_meV_per_atom": 0, "magnetic_order": "none"}, "notes_on_the_results": {"notes": ["The parameters are for atoms at rest. Velocities are for the γ ray of 73 keV. The splitting has the sign of eQVzz, for the ground level's tabulated quadrupole moment Q of +751 mb (Stone, IAEA, INDC(NDS)-0833, 2021).", "By Löwdin's projections in the DFT code, Ir's d orbitals hold 7.87 electrons, and dxy + dx²−y² − (dxz + dyz)/2 − dz² is 0.00, with z along the axis of Vzz. These counts move charge from anions to cations, so they compare only between sites with like neighbours, and to about 0.03 electron. A positive imbalance makes Vzz more positive, but uneven p orbitals, which aren't counted, often outweigh it.", "The isomer shift is against Ir metal, from the density at the nucleus by a straight line that is fitted to the measured shifts of 7 sites. So few sites make the known error itself unsure, and five of them are complex ions, which we calculated in salts of our own choice."]}, "run_times": {"this_property": ["r²SCAN single point with electric field gradients (8 atoms, 4,275 k-points): 1.9 min on 4 vCPUs (Intel Xeon).", "r²SCAN single point with electric field gradients on a coarser k-mesh as a check (8 atoms, 2,160 k-points): 2.4 min on 4 vCPUs (Intel Xeon).", "r²SCAN single point (8 atoms, 891 k-points): 32 s on 4 vCPUs (Intel Xeon).", "Together these used 19 vCPU-minutes."]}}